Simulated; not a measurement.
{"title": "the dangling bond of (*Si)₂(*SiCl)Si• taking F from CH₂F₂, on Si(100)-(2×1), with one Cl on each dimer atom", "sort": "a dangling bond's halogenation", "process": "chemical etching, by neutral molecules or atoms in a vacuum, with no ions, light or solvent", "equation": "(*Si)₂(*SiCl)Si• + CH₂F₂(g) → (*Si)₂(*SiCl)SiF + CH₂F(g)", "notation": "A star marks an atom that is bound to the rest of the solid, a dot a dangling bond, and (g) one molecule or atom in the gas.", "surface": "Si(100)-(2×1), with one Cl on each dimer atom. On the reacting Si atom, Cl was taken off, which leaves a dangling bond.", "molecules": ["CH₂F₂, difluoromethane"], "series": [{"series": "A dangling bond takes a halogen from a molecule (the surface: Si(100)-(2×1), with one Cl on each dimer atom; the site: 1; the atom's end groups: none; the atom's bonds to the solid: 3)", "what_changes": "the etchant", "here": "CH₂F₂"}, {"series": "A dangling bond takes a halogen from a molecule (the etchant: CH₂F₂; the atom's end groups: none; the atom's bonds to the solid: 3)", "what_changes": "the surface and its site", "here": "Si(100)-(2×1), with one Cl on each dimer atom; site 1; (*Si)₂(*SiCl)Si"}], "method": {"slab": "The slab was cut from the bulk crystal, with 7 atomic layers and an H-capped back. The lowest 2 layers and their H are held. For this record DFT relaxed all but the 32 held atoms of the slab's 79 (Si₅₆H₁₆Cl₇), in a periodic cell of 10.87 by 10.87 Å at 90° (1.18 nm²) that is 27.5 Å high. The cell's sides and the held atoms' places were set beforehand, with our DFT code, another plane-wave PAW code.", "dft": "Plane-wave PAW DFT in VASP 6.6.1, with a cutoff of 500 eV, a 2×2 mesh of k-points shifted from Γ by 0.5 and 0.5 of a step, Gaussian smearing of 0.01 eV and a dipole correction. Each gas is one molecule in a box, at the same cutoff. The PAW datasets are VASP's C_GW_new, Cl_h, F_GW_new, H_GW and Si, whose projectors are applied in real space on slabs. Structures were converged on r²SCAN+rVV10's own forces, to 0.03 eV/Å unless a doubt says otherwise, by our optimiser, in which a learned potential only chooses the next point. Each energy is then a single point from a fresh start, with its total moment held at a whole number. Where a closed shell on a slab had orbitals that polarise easily, or a narrow gap, a start with opposed moments was tried too, and a triplet if that won, if the gap was narrow or, in r²SCAN+rVV10, if one atom had filled and empty levels close together. A molecule with a small gap was tried at other total moments. Other methods began from r²SCAN+rVV10's moments, and on a slab kept an open shell's total. The lowest state is given, and that search can miss a lower one. The values in HSE06-D3(BJ), rev-vdW-DF2 and RPBE are such single points on r²SCAN+rVV10's structures, and not those methods' own minima or saddles. RPBE has no dispersion term, so can put a state that dispersion binds, as it does a large adsorbed molecule, far too high. Short launches in RPBE start each run, seed its spins, and print the charges of r²SCAN+rVV10's orbitals, which they then hold still. Their energies and forces, of which VASP can warn, aren't used. HSE06's exact exchange is on VASP's coarser grid (PRECFOCK = Fast), which by an estimate puts about 1% of such cases off by 0.02 to 0.05 eV, or over 10% of a small value.", "search": "Paths were searched with the potential PET-MAD (PET-MAD-S 1.6, learned from r²SCAN without spin), with D3(BJ) added. From 1 choice of reacting atoms it relaxed 112 poses with the bonds half made, tried to climb from 16 of them to saddles, and drove the bonds from 10 other starts, and found 25 paths, repeats included. 3 of the lowest paths were then tried in DFT. The record gives one that runs downhill from the gas if there is one, and otherwise the lowest, preferring those without side reactions. Each saddle has a negative curvature in DFT, and was followed down on both sides. A lower path, or another reaction altogether, may exist. Any barrier between the gas and the path's start wasn't searched for in DFT. Beside those counts, a second search from 34 new starts, with another learned potential, offered DFT one further path. The lowest product was also sought by a second search, from new starts.", "clusters": "A value “on a cluster” is the slab's in HSE06-D3(BJ), plus the named method's less HSE06-D3(BJ)'s on CH11F2Si4, which is cut from each structure around the reacting atoms, with H on its 9 cut bonds. A gas is its own cluster. Those runs are PySCF's, all-electron and scalar-relativistic (X2C), with density fitting and no counterpoise correction. The functionals are in x2c-TZVPPall with added diffuse functions, and the VV10 and rVV10 terms are evaluated on densities that were converged without them. CCSD(T) is on restricted Hartree–Fock orbitals in x2c-TZVPPall, with a frozen core, and without the empty natural orbitals that MP2 and HSE06 hardly fill. MP2 adds those orbitals and the step to x2c-QZVPPall with diffuse functions, without extrapolating. Whatever the cluster leaves out, such as most of a molecule's binding by dispersion, stays the hybrid's. As a test of the cut, the change from r²SCAN+rVV10 to HSE06-D3(BJ) in the reaction energy differs by 0.08 eV between cluster and slab, or 14% of that value. In six steps of deposition, ωB97M-V's values on a cluster lay a mean 0.07 eV (6%) from its values on the whole slab in our DFT code, mostly binding more, and 0.19 eV (25%) for one adsorption.", "zero_point_terms": "They are harmonic, from the vibrations of 9 atoms at and around the reacting bonds, with all the others held. DFT's are from central differences of 0.03 Å, which soften the turning of an X–H, so that a free H₂'s or HF's reads up to about 200i cm⁻¹. "}, "known_errors": ["For five abstractions of H from silanes and germane by H or Br atoms in the gas, whose measured activation energies are 0.03 to 0.22 eV, r²SCAN+rVV10 and HSE06-D3(BJ) gave no barrier, and CCSD(T) on r²SCAN+rVV10's paths was 67% too low, so all missed our mark. These checks, and any counts of repeated searches, are from calculations in our DFT code, another code. The quickest 26 of 28 steps that were searched afresh in both codes had the same sort of outcome, though in one a search found only a part of the path. Their r²SCAN+rVV10 barriers and other energies differed by a mean 0.018 eV (under 2%), and by at most 0.05 eV but for two reaction energies (0.13 and 0.28 eV), whose searches probably found different products. The other 2 weren't compared.", "In a random 44 steps with a whole barrier, a harder search from another seed moved that by a mean 0.04 eV (3%), and lowered no highest saddle by over 0.05 eV, but in two it found only a barrier 0.3 or 0.5 eV (5 or 48%) higher. Of eight with a partial or stray path, it lowered one by 1.05 eV (75% of those barriers' mean). Of 11 with no barrier, it gave a saddle in one. ", "Energies are electronic ones, extrapolated to no smearing, with no zero-point, thermal or entropy terms and no spin–orbit coupling. They hold for this slab and coverage, and the slab's size wasn't varied for this case."], "doubts": ["Semilocal DFT spreads an unpaired electron too widely, which usually lowers a radical's barriers, and can remove them."], "reacting_bonds": {"mechanism_searched": "The reacting Si atom takes F from the molecule, whose rest leaves as a radical. Its taking H instead wasn't searched, and may be easier.", "site_and_mechanism": "directly", "bonds_to_form": ["Si49–F83"], "bonds_to_break": ["F83–C80"]}, "outcome": "One saddle was found on the path.", "values": [{"quantity": "barrier", "definition": "The energy of the saddle less that of the path's start.", "eV": {"r²SCAN+rVV10": 0.71, "CCSD(T) on a cluster": null, "HSE06-D3(BJ)": 0.95, "rev-vdW-DF2": 0.57, "RPBE": 0.77, "ωB97M-V on a cluster": null}, "agreement": "The slab's 3 methods with dispersion span 0.38 eV, or 54% of r²SCAN+rVV10's value.", "zero_point_term_to_add_eV": {"r²SCAN+rVV10": -0.07}}, {"quantity": "saddle's energy from the gas", "definition": "The energy of the saddle less that of the reactants apart. It's negative where the saddle lies below the gas's level.", "eV": {"r²SCAN+rVV10": 0.5, "CCSD(T) on a cluster": null, "HSE06-D3(BJ)": 0.76, "rev-vdW-DF2": 0.38, "RPBE": 0.85, "ωB97M-V on a cluster": null}, "agreement": "The slab's 3 methods with dispersion agree on the sign, and span 0.38 eV, or 76% of r²SCAN+rVV10's value. RPBE, without dispersion, has the same sign as r²SCAN+rVV10.", "zero_point_term_to_add_eV": {"r²SCAN+rVV10": -0.05}}, {"quantity": "reverse barrier", "definition": "The energy of the saddle less that of the path's end.", "eV": {"r²SCAN+rVV10": 1.26, "CCSD(T) on a cluster": null, "HSE06-D3(BJ)": 1.31, "rev-vdW-DF2": 0.94, "RPBE": 1.21, "ωB97M-V on a cluster": null}, "agreement": "The slab's 3 methods with dispersion span 0.37 eV, or 29% of r²SCAN+rVV10's value.", "zero_point_term_to_add_eV": {"r²SCAN+rVV10": 0.07}}, {"quantity": "largest rise", "definition": "Each method's own largest rise from one state to a later one, between the reactants and the products, among the states that it calculated. In r²SCAN+rVV10 it's from the path's start to the saddle.", "eV": {"r²SCAN+rVV10": 0.71, "CCSD(T) on a cluster": null, "HSE06-D3(BJ)": 0.95, "rev-vdW-DF2": 0.57, "RPBE": 0.85, "ωB97M-V on a cluster": null}, "agreement": "The slab's 3 methods with dispersion span 0.38 eV, or 54% of r²SCAN+rVV10's value.", "zero_point_term_to_add_eV": {"r²SCAN+rVV10": -0.07}}, {"quantity": "adsorption energy", "definition": "The energy of the path's start less that of the reactants apart. It's negative where the gas binds, before it reacts. Only places near the reacting sites were searched.", "eV": {"r²SCAN+rVV10": -0.21, "CCSD(T) on a cluster": -0.17, "HSE06-D3(BJ)": -0.19, "rev-vdW-DF2": -0.19, "RPBE": 0.09, "ωB97M-V on a cluster": -0.18}, "agreement": "The slab's 3 methods with dispersion agree on the sign, and span 0.02 eV, or 10% of r²SCAN+rVV10's value. RPBE, without dispersion, has the opposite sign to r²SCAN+rVV10.", "zero_point_term_to_add_eV": {"r²SCAN+rVV10": 0.02}}, {"quantity": "reaction energy", "definition": "The energy of the products apart less that of the reactants apart. It's negative where the step releases energy. The surface after was relaxed from this path's end, and may not be in its lowest form.", "eV": {"r²SCAN+rVV10": -0.61, "CCSD(T) on a cluster": -0.54, "HSE06-D3(BJ)": -0.41, "rev-vdW-DF2": -0.43, "RPBE": -0.42, "ωB97M-V on a cluster": -0.54}, "agreement": "The slab's 3 methods with dispersion agree on the sign, and span 0.20 eV, or 33% of r²SCAN+rVV10's value. RPBE, without dispersion, has the same sign as r²SCAN+rVV10.", "zero_point_term_to_add_eV": {"r²SCAN+rVV10": -0.15}}, {"quantity": "reaction energy before anything leaves", "definition": "The energy of the path's end less that of the reactants apart.", "eV": {"r²SCAN+rVV10": -0.75, "CCSD(T) on a cluster": -0.66, "HSE06-D3(BJ)": -0.54, "rev-vdW-DF2": -0.56, "RPBE": -0.35, "ωB97M-V on a cluster": -0.67}, "agreement": "The slab's 3 methods with dispersion agree on the sign, and span 0.21 eV, or 28% of r²SCAN+rVV10's value. RPBE, without dispersion, has the same sign as r²SCAN+rVV10.", "zero_point_term_to_add_eV": {"r²SCAN+rVV10": -0.13}}, {"quantity": "desorption energy of what leaves", "definition": "The energy of the products apart less that of the path's end. It includes the surface's relaxation afterwards, and no barrier to it was searched for.", "eV": {"r²SCAN+rVV10": 0.14, "CCSD(T) on a cluster": 0.12, "HSE06-D3(BJ)": 0.13, "rev-vdW-DF2": 0.13, "RPBE": -0.07, "ωB97M-V on a cluster": 0.13}, "agreement": "The slab's 3 methods with dispersion agree on the sign, and span 0.01 eV, or 7% of r²SCAN+rVV10's value. RPBE, without dispersion, has the opposite sign to r²SCAN+rVV10.", "zero_point_term_to_add_eV": {"r²SCAN+rVV10": -0.02}}], "rate_constants": {"about": "log₁₀ of rates in s⁻¹ over one saddle at one site, by harmonic transition-state theory. Each takes its method's energies, and r²SCAN+rVV10's quantum vibrations of the atoms that the zero-point terms cover, with those under 50 cm⁻¹ raised to that. The spread is that of the methods with dispersion. It isn't the whole error, since tunnelling, other paths, anharmonic motion and the other atoms' entropy are left out. None is given where a barrier is too low for the theory, or from a molecule that the method binds by under 3kT. They haven't been checked against measurements, and aren't rates of growth or etching.", "tables": [{"of": "From the gas over the saddle. It's for a free site and an ideal gas at 1 Torr, and holds while adsorbed molecules mostly desorb again. None is given where they would mostly fill the site.", "rates": [{"celsius": 25, "log10_per_second": {"r²SCAN+rVV10": -5.5, "HSE06-D3(BJ)": -10.0, "rev-vdW-DF2": -3.5, "RPBE": -11.5}, "spread_in_decades": 6.5}, {"celsius": 250, "log10_per_second": {"r²SCAN+rVV10": -1.7, "HSE06-D3(BJ)": -4.3, "rev-vdW-DF2": -0.6, "RPBE": -5.1}, "spread_in_decades": 3.7}, {"celsius": 600, "log10_per_second": {"r²SCAN+rVV10": 0.5, "HSE06-D3(BJ)": -1.0, "rev-vdW-DF2": 1.2, "RPBE": -1.5}, "spread_in_decades": 2.2}]}, {"of": "From the path's start over the saddle. The molecule can desorb instead, so this doesn't rank gases by how readily they react.", "rates": [{"celsius": 25, "log10_per_second": {"r²SCAN+rVV10": 1.7, "HSE06-D3(BJ)": -2.4, "rev-vdW-DF2": 4.0, "RPBE": null}, "spread_in_decades": 6.4}, {"celsius": 250, "log10_per_second": {"r²SCAN+rVV10": 6.5, "HSE06-D3(BJ)": 4.2, "rev-vdW-DF2": 7.8, "RPBE": null}, "spread_in_decades": 3.6}]}, {"of": "Backwards from the path's end over the saddle. The molecule can desorb instead, so this doesn't rank gases by how readily they react.", "rates": [{"celsius": 25, "log10_per_second": {"r²SCAN+rVV10": -10.5, "HSE06-D3(BJ)": -11.4, "rev-vdW-DF2": -5.2, "RPBE": null}, "spread_in_decades": 6.2}]}]}, "notes": ["A separate search over sites and conformers found no product of this equation alone that lies more than 0.05 eV below this path's.", "CCSD(T) on a cluster gave no energy for the saddle. A closed shell or a doublet on the cluster can't stand for the slab's spin.", "ωB97M-V on a cluster gave no energy for the saddle. A closed shell or a doublet on the cluster can't stand for the slab's spin.", "HSE06-D3(BJ)'s values, and any that build on them, are less sure for the saddle, where r²SCAN+rVV10's gap is under 0.3 eV, since exact exchange on so few k-points can open a false gap."], "states": {"about": "All of these are r²SCAN+rVV10's, unless a key names another method. An atom's number is its place in the cell, and a bonded neighbour is any atom within about 1.3 times the sum of the covalent radii, which at a saddle can be a mere contact. Energies count from the surface before the step, with any arriving gas far away. An imaginary wavenumber is from DFT's curvature along a direction that the optimiser's model gave, so its size is roughly a lower limit. Stiff vibrations are the harmonic ones above 1300 cm⁻¹, of the atoms around the reacting bonds alone. An atom's moment is that within its Voronoi cell. A slab's gap and edges are those of the whole thin slab at its k-points, surface states and underside included, so they aren't the material's own. Those points omit Γ, so they can overstate even the slab's gap, and serve only to compare states. Where a molecule has no bound empty level, its LUMO is a state of its box. The dipole is the whole cell's, and is positive where its positive end is on top. Bader's charges are left out where their basins were doubtful, and on a slab with covalent bonds between like atoms, where their signs can mislead. Hirshfeld's are on another scale, and are usually several times smaller. ", "in_order": [{"state": "the surface before the step", "is": "a minimum", "bonded_neighbours_Å": {"Si49": "Si48 2.34, Si41 2.34, Si52 2.40"}, "hirshfeld_charges_e": {"Si49": 0.04}, "moments_muB": {"cell": 1.0, "Si49": 0.67}, "gap_eV": {"r²SCAN+rVV10": 1.12, "HSE06-D3(BJ)": 1.48}, "band_edges_from_the_vacuum_eV": {"r²SCAN+rVV10": {"highest_filled": -6.07, "lowest_empty": -4.94}, "HSE06-D3(BJ)": {"highest_filled": -6.32, "lowest_empty": -4.84}}, "dipole_e_Å": -0.61}, {"state": "the arriving gas", "is": "a molecule of CH₂F₂", "lengths_Å": {"F83–C80": 1.36}, "stiff_vibrations_per_cm": [1437, 1518, 3028, 3103], "bonded_neighbours_Å": {"C80": "H81 1.09, H82 1.09, F83 1.36, F84 1.36", "F83": "C80 1.36"}, "hirshfeld_charges_e": {"C80": 0.13, "F83": -0.12}, "homo_lumo_gap_eV": {"r²SCAN+rVV10": 8.4, "HSE06-D3(BJ)": 9.16}}, {"state": "the path's start", "is": "a minimum", "energy_eV": -0.21, "lengths_Å": {"Si49–F83": 3.14, "F83–C80": 1.37}, "stiff_vibrations_per_cm": [1434, 1512, 3036, 3116], "bonded_neighbours_Å": {"Si49": "Si41 2.34, Si48 2.34, Si52 2.39", "C80": "H82 1.09, H81 1.09, F84 1.36, F83 1.37", "F83": "C80 1.37"}, "hirshfeld_charges_e": {"Si49": 0.05, "C80": 0.12, "F83": -0.12}, "moments_muB": {"cell": 1.0, "Si49": 0.62}, "gap_eV": {"r²SCAN+rVV10": 1.08, "HSE06-D3(BJ)": 1.43}, "dipole_e_Å": -0.56}, {"state": "the saddle", "is": "a saddle", "energy_eV": 0.5, "lengths_Å": {"Si49–F83": 1.91, "F83–C80": 1.68}, "angles_deg": {"C80–F83–Si49": 160}, "imaginary_wavenumber_per_cm": 648, "stiff_vibrations_per_cm": [1477, 3105, 3251], "bonded_neighbours_Å": {"Si49": "F83 1.91, Si41 2.32, Si48 2.32, Si52 2.37", "C80": "H81 1.08, H82 1.09, F84 1.31, F83 1.68", "F83": "C80 1.68, Si49 1.91"}, "hirshfeld_charges_e": {"Si49": 0.09, "C80": 0.14, "F83": -0.11}, "moments_muB": {"cell": 1.0, "Si49": 0.29, "C80": 0.17}, "gap_eV": {"r²SCAN+rVV10": 0.2, "HSE06-D3(BJ)": 0.38}, "dipole_e_Å": -0.23}, {"state": "the path's end", "is": "a minimum", "energy_eV": -0.75, "lengths_Å": {"Si49–F83": 1.6, "F83–C80": 3.19}, "stiff_vibrations_per_cm": [1450, 3108, 3270], "bonded_neighbours_Å": {"Si49": "F83 1.60, Si41 2.35, Si48 2.35, Si52 2.42", "C80": "H81 1.08, H82 1.08, F84 1.34", "F83": "Si49 1.60"}, "hirshfeld_charges_e": {"Si49": 0.18, "C80": -0.01, "F83": -0.18}, "moments_muB": {"cell": 1.0, "C80": 0.72, "F84": 0.11}, "gap_eV": {"r²SCAN+rVV10": 0.49, "HSE06-D3(BJ)": 1.27}, "dipole_e_Å": -0.78}, {"state": "the surface after the step", "is": "a minimum", "lengths_Å": {"Si49–F83": 1.6}, "bonded_neighbours_Å": {"Si49": "F83 1.60, Si41 2.35, Si48 2.35, Si52 2.42", "F83": "Si49 1.60"}, "hirshfeld_charges_e": {"Si49": 0.18, "F83": -0.19}, "gap_eV": {"r²SCAN+rVV10": 1.5, "HSE06-D3(BJ)": 1.95}, "band_edges_from_the_vacuum_eV": {"r²SCAN+rVV10": {"highest_filled": -6.27, "lowest_empty": -4.77}, "HSE06-D3(BJ)": {"highest_filled": -6.61, "lowest_empty": -4.66}}, "dipole_e_Å": -0.68}, {"state": "the leaving gas", "is": "a molecule of CH₂F", "stiff_vibrations_per_cm": [1448, 3121, 3285], "bonded_neighbours_Å": {"C80": "H82 1.08, H81 1.08, F84 1.34"}, "hirshfeld_charges_e": {"C80": 0.01}, "moments_muB": {"molecule": 1.0, "C80": 0.73, "F84": 0.11}, "homo_lumo_gap_eV": {"r²SCAN+rVV10": 3.51, "HSE06-D3(BJ)": 4.29}}]}, "structures": {"about": "Positions in Å of the reacting groups and the atoms that hold them, with the vacuum along +z. The minima and saddles are r²SCAN+rVV10's. The slab is periodic in its plane, so two bonded atoms may be printed a cell apart.", "the path's start": "Si41 4.14 6.73 13.71; Si48 1.42 4.02 13.72; Si49 3.23 4.93 14.89; Si52 4.92 3.23 14.93; C80 1.13 5.49 18.68; H81 1.24 4.63 19.35; H82 0.20 5.48 18.10; F83 2.18 5.48 17.80; F84 1.19 6.63 19.40", "the saddle": "Si41 4.14 6.74 13.71; Si48 1.42 4.02 13.71; Si49 3.24 4.92 14.84; Si52 4.91 3.24 14.90; C80 1.78 5.41 18.03; H81 2.05 4.46 18.48; H82 0.79 5.56 17.60; F83 2.71 5.33 16.63; F84 2.26 6.46 18.66", "the path's end": "Si41 4.14 6.73 13.71; Si48 1.42 4.02 13.72; Si49 3.22 4.93 14.93; Si52 4.93 3.22 14.93; C80 0.97 5.44 19.02; H81 1.60 4.58 19.22; H82 0.14 5.45 18.33; F83 2.84 5.32 16.44; F84 1.58 6.62 19.18"}, "run_times": ["search for the step's paths with the learned potential PET-MAD and D3(BJ) (84 atoms): 876 s on 16 vCPUs (AMD EPYC).", "starts for a second search with the learned potential PET-MAD and D3(BJ) (84 atoms): 253 s on 8 vCPUs (AMD EPYC).", "searches for saddles and their ends with a learned potential, and not DFT (84 atoms): 24 s on one shared H100.", "single points on a second search's paths with the learned potential PET-MAD and D3(BJ) (84 atoms): 51 s on 4 vCPUs (AMD EPYC).", "search for the lowest product with the learned potential PET-MAD and D3(BJ) (84 atoms): 138 s on 16 vCPUs (AMD EPYC).", "first guesses at the step's saddles with the learned potential PET-MAD and D3(BJ) (84 atoms): 303 s on 16 vCPUs (AMD EPYC).", "relaxations with a learned potential, and not DFT (80 atoms): 4 s on one shared H100.", "checks of the proposed structures with the learned potential PET-MAD and D3(BJ) (84 atoms): 31 s on 8 vCPUs (AMD EPYC).", "single points of a molecule or a capped cluster in HSE06-D3(BJ), ωB97M-V, r²SCAN+rVV10, in a triple-zeta basis, in PySCF, 6 runs (4 to 18 atoms): 29 to 304 s each on 8 vCPUs (AMD EPYC, Intel Xeon).", "CCSD(T) of a molecule or a capped cluster in a triple-zeta basis, with MP2 in a quadruple-zeta one, in PySCF, 3 runs (13 to 18 atoms): 127 to 2,565 s each on 16 vCPUs (AMD EPYC).", "CCSD(T) of a molecule or a capped cluster in a triple-zeta basis, with MP2 in a quadruple-zeta one, in PySCF, 3 runs (4 to 14 atoms): 20 to 90 s each on 8 vCPUs (AMD EPYC, Intel Xeon)."]}